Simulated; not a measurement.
{"formula": "YMnSi2", "space_group": "Cmcm", "property": "electric field gradients and quadrupole couplings", "method": {"name": "r²SCAN", "program": "dft", "known_error": "In our tests on 74 crystals, none a known magnet or with a U, 83 quadrupole couplings lay typically 10% from the measured ones, but small ones can be far off, and in four salts with nearly degenerate d orbitals Fe's Mössbauer splittings were mostly 1.6 to 3 times too large."}, "notes": ["The gradients are for atoms at rest. Vzz is the tensor's principal value of largest size. A coupling is the size of eQVzz/h, for the isotope's tabulated quadrupole moment Q (Stone, IAEA, INDC(NDS)-0833, 2021). A site's number counts its element's sites in the structure's order.", "The gradients are those of the magnetic state, whose order, uneven filling of the orbitals or slight distortion can give a site a gradient or an asymmetry that the structure's symmetry forbids. Where it makes a site's atoms differ, the largest is given. An NQR line leaves out the hyperfine field of that order, which would split it.", "The remaining notes are on the crystal's structure and ground state.", "r²SCAN can give a metal moments that are too large, or that the real one lacks, and can choose the wrong order."], "caution": "Some of these results are doubtful; see the notes after them.", "values": {"sites": {"Y": {"Vzz_1e21_V_per_m2": -1.2, "asymmetry": 0.43}, "Mn": {"Vzz_1e21_V_per_m2": -0.32, "asymmetry": 0.87, "Vzz_axis": "along c", "isotope": "55Mn", "quadrupole_coupling_size_MHz": 2.55, "highest_NQR_line_MHz": 0.688}, "Si1": {"Vzz_1e21_V_per_m2": 3.32, "asymmetry": 0.14}, "Si2": {"Vzz_1e21_V_per_m2": -1.85, "asymmetry": 0.72}}}, "structure": {"cell": {"a": 3.931, "b": 17.389, "c": 3.931}, "sites": [["Y", "4c", 0, 0.1007, 0.25], ["Mn", "4c", 0, 0.7494, 0.25], ["Si", "4c", 0, 0.3265, 0.25], ["Si", "4c", 0, 0.4644, 0.25]], "relaxed_in": "r²SCAN", "starting_structure": "a guess, made by putting other elements into another crystal's structure, and relaxing or resizing it with learned potentials"}, "ground_state": {"method": "r²SCAN", "program": "dft", "energy_above_hull_meV_per_atom": 0, "magnetic_order": "antiferromagnetic", "kind_of_order_is_decided_in_this_method": false}, "notes_on_the_results": {"notes": ["By Löwdin's projections, Mn's d orbitals hold 5.91 electrons, and dxy + dx²−y² − (dxz + dyz)/2 − dz² is +0.01, with z along the axis of Vzz. These counts move charge from anions to cations, so they compare only between sites with like neighbours, and to about 0.03 electron. A positive imbalance makes Vzz more positive, but uneven p orbitals, which aren't counted, often outweigh it.", "At Y, Si1 and Si2, a coarser mesh of k-points may change the gradient by up to a quarter, or by 0.04 × 10²¹ V/m² where it is small.", "Where the asymmetry is near 1, Vzz's sign and axis say little.", "The remaining notes are on the crystal's structure and ground state.", "The magnetic order is undecided, since the lowest states are too close to rank with confidence."]}, "run_times": {"this_property": ["r²SCAN single point with electric field gradients, 2 runs (16 atoms, spin-polarised): 19 s (324 k-points) and 32 s (702 k-points) on 16 vCPUs (AMD EPYC).", "r²SCAN single point (16 atoms, 400 k-points, spin-polarised): 32 s on 16 vCPUs (AMD EPYC).", "Together these used 22 vCPU-minutes."]}}